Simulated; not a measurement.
{"formula": "As2Se2S", "space_group": "R-3m", "property": "Seebeck coefficient against doping and temperature", "of": {"carriers": "holes"}, "method": {"name": "Boltzmann equation at a constant relaxation time, on HSE06's bands with spin–orbit coupling, as our own script fitted them to its levels and r²SCAN's", "program": "The DFT code and BoltzTraP2 26.3.1", "known_error": "In our tests on 16 doped crystals with gaps under 1 eV in r²SCAN, it missed 66 measured coefficients by 20 μV/K in the median, and nine in ten by under 70. Our checks add no k-points between the lines that a note describes, so a value can occasionally be off by several times what they show, above all where many bands cross near an edge, as in a supercell."}, "notes": ["Each mass is that of one parabolic band with as many holes and the same conductivity or Seebeck coefficient. Those are of the holes alone, and count the undoped crystal's own among them.", "The values without an axis are for grains of all orientations side by side.", "While one sign of carrier conducts, the coefficient depends on how the relaxation time changes with energy, and not on its length. The second set of values has scattering in proportion to the density of states, which in doped crystals missed measurements by more, nearly always falling short, and sometimes had the wrong sign.", "The highest power factor is sought among the dopings of 10¹⁷ to 10²¹ per cm³ that give the coefficient the carriers' own sign, and leave the Fermi level within 0.5 eV of the gap.", "Doping only moves the Fermi level in the static crystal's bands, which is crude at 10²¹ per cm³. Phonon drag and polarons are left out, and whether the crystal can be so doped or so heated isn't calculated."], "caution": "Some of these results are doubtful; see the notes after them.", "values": {"net_doping_per_cm3": [1e+18, 1e+19, 1e+20, 1e+21], "seebeck_coefficient_microvolt_per_K": {"300 K": [511, 325, 178, 56], "600 K": [652, 455, 266, 103], "900 K": [446, 509, 318, 139]}, "seebeck_coefficient_with_scattering_by_density_of_states_microvolt_per_K": {"300 K": [375, 187, 69, 21], "600 K": [515, 325, 156, 51], "900 K": [-194, 377, 222, 83]}, "seebeck_coefficient_by_axis_microvolt_per_K": {"a": {"300 K": [525, 337, 182, 58], "600 K": [659, 462, 271, 108], "900 K": [402, 515, 325, 146]}, "c": {"300 K": [484, 302, 168, 49], "600 K": [634, 438, 251, 88], "900 K": [585, 492, 299, 118]}}, "conductivity_over_relaxation_time_1e18_per_ohm_m_s": {"300 K": [0.063, 0.63, 6.7, 58], "600 K": [0.062, 0.62, 6.2, 53], "900 K": [0.077, 0.56, 5.5, 48]}, "conductivity_over_relaxation_time_by_axis_1e18_per_ohm_m_s": {"a": {"300 K": [0.061, 0.63, 7.0, 64], "600 K": [0.066, 0.66, 6.6, 59], "900 K": [0.089, 0.61, 6.1, 55]}, "c": {"300 K": [0.065, 0.64, 6.0, 46], "600 K": [0.054, 0.54, 5.2, 40], "900 K": [0.055, 0.45, 4.4, 35]}}, "undoped_seebeck_coefficient_microvolt_per_K": {"600 K": -200, "900 K": -116}, "undoped_seebeck_coefficient_with_scattering_by_density_of_states_microvolt_per_K": {"600 K": -637, "900 K": -418}, "undoped_seebeck_coefficient_by_axis_microvolt_per_K": {"a": {"600 K": -299, "900 K": -183}, "c": {"600 K": 331, "900 K": 250}}, "undoped_conductivity_over_relaxation_time_1e18_per_ohm_m_s": {"600 K": 0.002, "900 K": 0.062}, "undoped_conductivity_over_relaxation_time_by_axis_1e18_per_ohm_m_s": {"a": {"600 K": 0.0025, "900 K": 0.078}, "c": {"600 K": 0.00096, "900 K": 0.029}}, "undoped_carriers_of_each_sign_per_cm3": {"600 K": 1.1e+16, "900 K": 4e+17}, "fermi_level_below_the_valence_band_top_eV": {"300 K": [-0.07, 0.0, 0.08, 0.23], "600 K": [-0.22, -0.1, 0.03, 0.22], "900 K": [-0.4, -0.23, -0.04, 0.19]}, "conductivity_mass_in_electron_masses": {"300 K": [0.45, 0.44, 0.42, 0.49], "600 K": [0.45, 0.45, 0.46, 0.53], "900 K": [0.51, 0.51, 0.51, 0.59]}, "seebeck_mass_in_electron_masses": {"300 K": [1.1, 1.2, 1.7, 1.9], "600 K": [1.7, 1.7, 1.8, 1.9], "900 K": [1.8, 1.8, 1.8, 1.8]}, "highest_power_factor_over_relaxation_time_1e10_W_per_m_K2_s": {"300 K": 25, "600 K": 62, "900 K": 95}, "doping_at_that_power_factor_per_cm3": {"300 K": 3e+20, "600 K": 5e+20, "900 K": 7e+20}, "seebeck_coefficient_at_that_power_factor_microvolt_per_K": {"300 K": 118, "600 K": 147, "900 K": 161}, "gap_of_these_bands_eV": 0.8}, "structure": {"cell": {"a": 3.718, "c": 27.74}, "sites": [["As", "6c", 0, 0, 0.3924], ["Se", "6c", 0, 0, 0.2212], ["S", "3a", 0, 0, 0]], "relaxed_in": "r²SCAN+rVV10", "starting_structure": "a calculated one from the Alexandria database"}, "ground_state": {"method": "r²SCAN+rVV10", "program": "dft", "energy_above_hull_meV_per_atom": 46, "magnetic_order": "none"}, "notes_on_the_results": {"notes": ["The bands are r²SCAN's, corrected by a fit to HSE06's own levels at 56 k-points. Near the edges the fit misses a point that is left out of it by about 4 meV, on average.", "The bands have a gap of 0.80 eV, against a gap of 0.56 eV in r²SCAN with spin–orbit coupling.", "Within 0.3 eV of their top, the valence bands have maxima at Γ (one valley) and at a point near k = (0.19, 0, 1.42) (6 valleys, 0.07 eV lower). Here k is in the reciprocal axes of the conventional cell. Valleys with a barrier of under 15 meV between them count as one. Where two bands cross, the interpolation can make the crossing look like a valley.", "The sums count the calculated bands' states within 1.2 eV of the band edges, with BoltzTraP2's limit on the Fermi function's argument (fd._FD_XMAX) set to 60. For the second set, our script finds the mean squared velocity at each energy in bins of 0.005 meV, on up to eight randomly shifted k-meshes.", "BoltzTraP2 interpolated the bands from 827 k-points that symmetry leaves distinct, and misses further points near the edges by about 1 meV. The crystal's lattice planes lie up to 9.2 Å apart, so each k-point near a band edge was put on a line of 12 across the zone, at right angles to those planes. As a check, the sums were repeated with lines of half as many, and with a Fourier series that is smoother from one line to the next, each time with other random shifts. That changes the given tables of Seebeck coefficients and conductivities by 1% or less, with a coefficient's size taken as at least 86 μV/K and at most 500.", "The undoped crystal's own electrons and holes change the coefficient by 10 μV/K or more up to 10¹⁸ per cm³ at 900 K, and the second set's often at heavier doping and lower temperature too. Those values hang on the gap, and on giving electrons and holes the same relaxation time.", "The undoped values hang on the gap, and the coefficient above all on the assumption that electrons and holes have the same relaxation time. At 600 K they hold only for a perfect crystal, since a real one's defects can outnumber so few carriers. At 300 K so few carriers cross the gap that they aren't given.", "The remaining notes are on the crystal's structure and ground state.", "Another structure of this formula, one from our own calculations in space group P1, lies 44 meV per atom below the crystal.", "At its size, the gap in r²SCAN+rVV10 is typically 20 to 40% too narrow, by our tests, and can be under half the real one."]}, "run_times": {"this_property": ["r²SCAN single point, 2 runs (5 atoms): 4 s (100 k-points) and 10 s (432 k-points) on 4 vCPUs.", "r²SCAN single point with band energies, 3 runs (5 atoms, 338 k-points): from 8 s (bands at 24 k-points) to 20 s (bands at 126 k-points) on 4 vCPUs (AMD EPYC), summing to 37 s.", "r²SCAN+SOC single point with band energies, 3 runs (5 atoms, 200 k-points): from 9 s (bands at 49 k-points) to 15 s (bands at 183 k-points) on 16 vCPUs (AMD EPYC), summing to 38 s.", "r²SCAN+SOC single point with band energies, 4 runs (5 atoms, 200 k-points): from 11 s (bands at 5 k-points) to 20 s (bands at 10 k-points) on 4 vCPUs, summing to 59 s.", "Gaussian-process model of a hybrid's correction to the bands, 3 runs: 1 s each on 4 vCPUs (Intel Xeon), summing to 3 s.", "HSE06+SOC single point with band energies, 2 runs (5 atoms, 50 k-points, light settings): 42 s (bands at 26 k-points) and 45 s (bands at 20 k-points) on 16 vCPUs (AMD EPYC).", "r²SCAN+SOC single point with band energies, 3 runs (5 atoms, 200 k-points): from 24 s to 27 s (both of those: bands at 170 k-points) on 16 vCPUs (Intel Xeon), summing to 77 s.", "BoltzTraP2, band interpolation and Boltzmann transport, 3 runs (5 atoms, 5 bands): from 28 s to 56 s (both of those: 827 irreducible k-points) on 4 vCPUs (AMD EPYC), summing to 2.3 min.", "BoltzTraP2, band interpolation and search for valleys (5 atoms, 5 bands, 324 irreducible k-points): 20 s on 4 vCPUs (AMD EPYC).", "Together these used 72 vCPU-minutes."]}}